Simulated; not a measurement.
{"formula": "Ce3Pd5Si", "space_group": "Imma", "property": "magnetic ground state among collinear orders", "method": {"name": "r²SCAN", "program": "dft", "known_error": "On compounds of Ce, Yb and the actinides in our tests, it told rightly whether a magnet has a net moment or is an antiferromagnet in 29 of 41, and gave moments to 30 of 43 that have no magnetic order. Its competing phases and elements may have used any of our builds. Put on one zero, their energies agreed within 0.13 meV per atom in nine of ten, but about one magnetic run in fifty ended in another state."}, "notes": ["The moments are spins alone, and a site's is that within a sphere whose radius is about 0.4 of its atom's shortest bond.", "A label such as Ce1 counts that element's sites, in the structure's order.", "The polarisation is averaged over about 0.1 eV.", "r²SCAN leaves the 4f electron of trivalent Ce at the Fermi level, which can make an insulator a metal. A partly filled 4f shell has several states in r²SCAN, and a calculation can end in one that is up to 0.1 eV per atom above the lowest.", "r²SCAN can give a metal moments that are too large, or that the real one lacks, and can choose the wrong order.", "The moment on Ce is the spin alone, without the orbital moment, which opposes the spin and is usually larger."], "caution": "Some of these results are doubtful; see the notes after them.", "values": {"magnetic_order": "ferromagnetic", "kind_of_order_is_decided_in_this_method": false, "net_moment_μB_per_formula_unit": 2.87, "magnetisation_T": 0.18, "site_moments_μB": {"Ce1": 0.95, "Ce2": 0.88}, "spin_polarisation_at_fermi_level_percent": 38, "list_of_orders_from_another_structure_or_filling": [{"order": "spins opposed in 1/3 of the Ce2–Ce2 pairs at 3.71 Å, half of the Ce1–Ce2 pairs at 3.79 Å and half at 3.98 Å", "energy_meV_per_magnetic_atom": -22}, {"order": "spins opposed in half of the Ce2–Ce2 pairs at 3.71 Å, 3/4 of the Ce1–Ce2 pairs at 3.79 Å and 3/4 at 3.98 Å", "energy_meV_per_magnetic_atom": -21}, {"order": "spins opposed in 2/3 of the Ce2–Ce2 pairs at 3.71 Å, half of the Ce1–Ce2 pairs at 3.79 Å and half at 3.98 Å", "energy_meV_per_magnetic_atom": -21}, {"order": "spins opposed in all of the Ce2–Ce2 pairs at 3.71 Å, none of the Ce1–Ce2 pairs at 3.79 Å and all at 3.98 Å", "energy_meV_per_magnetic_atom": -1.7}, {"order": "parallel spins", "energy_meV_per_magnetic_atom": 0}]}, "structure": {"cell": {"a": 7.351, "b": 13.103, "c": 7.594}, "sites": [["Ce", "4e", 0, 0.25, 0.6281], ["Ce", "8h", 0, 0.0495, 0.272], ["Pd", "4c", 0.25, 0.25, 0.25], ["Pd", "16j", 0.1993, 0.1059, 0.9379], ["Si", "4e", 0, 0.25, 0.0339]], "relaxed_in": "r²SCAN", "starting_structure": "a measured one from the Crystallography Open Database"}, "ground_state": {"method": "r²SCAN", "program": "dft", "energy_above_hull_meV_per_atom": 0}, "notes_on_the_results": {"notes": ["By their coarse meshes of k-points, the list's energies can be several meV off.", "The magnetic order is undecided, since an order that lay near or below parallel spins in rougher runs has no final run on this structure. The values are for the lowest that has one.", "This is the lowest state found from 24 collinear starts. The list's distances and energies, per Ce, are from rougher runs with fewer k-points, on the structure to which parallel spins first relaxed. With the two compared states relaxed and with the full k-points, the best other state lies 5.5 meV per Ce higher. The list leaves out further states, from −19.6 up.", "Parallel spins gain 28 meV per Ce by a distortion that changes the crystal's symmetry, to which an opposed order led. Much of that gain may come from another filling of the f orbitals, and not from the atoms' moves.", "Another order, which lay 13.9 meV per Ce below parallel spins in the rougher runs, has no final run on this state's structure. So their lead may be smaller.", "The list is from before parallel spins gained 28 meV per Ce, so its differences hold much of that gain, and aren't couplings of the spins."]}}